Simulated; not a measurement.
{"film": "Co", "face": "Co(0001)", "precursor": "Co(CH2CHCH2)(CO)3", "co_reactants": ["H2O"], "about": "A calculated cycle of thermal atomic layer deposition (ALD), in growth on one face of the film itself, so it says nothing of nucleation on another material. Its values are calculated, and use a measurement only where they say so. The precursor and the process may never have been tried, and volatility wasn't calculated. * marks an adsorbed species, (g) a gas and (s) a solid. Formulas show which atoms are joined, and no multiple bonds.", "caveat": "In rev-vdW-DF2's tests of this slab with Cl, CO and an adatom, a finer k-mesh than the energies' moved an energy of adsorption by up to 0.02 eV (1.2%), a wider cell (where the site was the same) by 0.01 eV (0.7%), and more held layers by 0.02 eV (0.9%), where the percentages are of those energies' mean size. r²SCAN+rVV10 makes the clean slab a stronger magnet than rev-vdW-DF2 does (1.80 μB an atom against 1.67), and can stand apart on it: counted from CH₄ and H₂, it puts a C atom 0.67 eV higher, against at most 0.13 on the pure metals without spin.", "series": ["Thermal ALD on Co(0001) with H2O, in which the metal's precursor changes", "Thermal ALD on Co(0001) from Co(CH2CHCH2)(CO)3, in which the co-reactant changes", "Thermal ALD from Co(CH2CHCH2)(CO)3 and H2O, in which the film or its face changes"], "conditions": "Co(CH2CHCH2)(CO)3 at 10 Pa for 2 s, then H2O at 100 Pa for 10 s, each followed by 5 s in vacuum.", "method": {"slab": "The slab was cut from the crystal at rev-vdW-DF2's lattice (a = 2.478, c = 4.003 Å), and is 6.0 Å thick, with its lowest 50% of atoms held. It's a magnet in rev-vdW-DF2, with up to 1.7 μB on an atom, and the learned potentials that proposed its structures take no spin.", "dft": "Plane-wave PAW DFT in our DFT code. Each adsorbed fragment and each step was calculated alone on a slab about 11 to 14 Å wide. Learned potentials proposed poses and paths, and rev-vdW-DF2 gave the structures and the adsorbates' harmonic vibrations. r²SCAN+rVV10, optB88-vdW and RPBE are single points on those. optB88-vdW is close kin to rev-vdW-DF2, so their agreement shows little. RPBE has no dispersion, and can leave a molecule unbound on those structures, which acts as a false barrier to its landing, so its kinetics means little for bulky precursors.", "network": "The steps were listed by rule: the loss of each ligand, the scissions of small fragments, chosen transfers of H and of ligands, and the ways to volatile products. A step outside that list may be faster. A metal complex or silane that any of our cycles doses is taken only in the pose in which it lands, even where a step makes it on the face. Some have a form that is lower by 0.2 to about 2 eV, so such a step can be far too slow. A larger ligand breaks down only by the one or two routes that a rough search with the learned potential PET-MAD found easiest, and takes H in one order. That choice matters: for one Ru precursor, adding other cycles' carbon fragments cut the growth 7 to 600 times, and the precursor's own deposition thousands of times.", "rates": "Harmonic transition-state theory, on the adsorbates' own modes less a saddle's lowest, with those under 50 cm⁻¹ raised to that, and ideal gases with their full entropy. There's no tunnelling, and equivalent paths count once. Diffusion and a molecule's landing in its adsorbed state are assumed to have no barrier. An atom joins or leaves a solid, with no barrier, as a bare adatom. On a flat face a lone one usually lies well above the solid, so the last ligand may leave more easily at a real step or island. A metal atom can also do so with one of the face's O, as at a kink, and in a further run with one halogen. Either can give etching, which may or may not be real. Where DFT's layers of a compound film's own elements, or of Al or Zn, gather into islands, atoms also pass straight between those and the solids, which can speed etching as well as growth, though a step's values are a lone adatom's. Other atoms first have to leave theirs.", "simulation": "Our own mean-field rate equations, with 15 sites a nm² and nothing fitted to measurements, ran from the clean face for up to 100 cycles. Residues can go on building up for thousands, so even a growth that isn't marked as still changing may later fall, or stop. By-products never return, one with a metal, Si or B but no C or H leaves no faster than its vapour pressure in that functional allows (where it isn't also a reactant, and the calculated solids and 100 Pa of O2 can make it up; RPBE's is often many powers of ten above the others', and can give false etching), and the face keeps its structure. In a cycle, residues stay on top and block the face, and a solid that their chemical potentials favour is only noted. The precursor was also run by itself, on the steps that all its cycles on this face share, and once more with its metal's carbides, nitrides, oxides and phosphides free to grow and one atomic layer of the film within reach. Any carbon of its own can also become graphite, with no barrier, in a third such run, and in no other. In those three its own O, and its N except on a nitride, are crowded as its other fragments are. No other solid has a surface of its own, so the model can miss the growth of an oxide that ends a real window. The cycles ended sooner only where they repeated exactly, or were very slow to integrate. Any others are marked as still changing if their deposit varied by over 5% plus 0.005 atoms a nm² in the last 30, unless they swing. A swing's mean can depend on the time steps. Bare foreign adatoms that are under 1e-20 a site name no solid, unless the face also holds islands of them, or bare carbon chains.", "crowding": "A fragment's binding weakens as in DFT's layers of it, or of one with the same two or more atoms other than H, and steeply beyond the densest, which a small cell can make too sharp for a large ligand. Any other, and NH3, is raised by the layer's spreading pressure times its van der Waals footprint, and if it's volatile by at most its binding. Any attraction in DFT's layers is left out, unless single atoms gather into islands. A gas with a calculated vapour pressure counts as volatile above 1e-4 Pa, a sharp switch that can itself start or stop the growth. Only this cycle's own layers lend their curves, so another cycle on this face may crowd the same fragment differently. A molecule that may lie on top of the layer takes almost no room, so one that evaporates slowly can pile up past a layer. A metal complex's saddle is raised as its reactants are, and any other by the mean of its two sides. There are no hydrogen bonds between unlike species, so NH3 and H2O are hindered too much. In 5678 of our rev-vdW-DF2 calculations of a fragment or a saddle in a layer of another, made after this rule was chosen, the mean rise was 0.52 eV, and 0.80 eV by this rule, whose mean error was 0.50 eV (77% of the rises' mean size). 40% of those layers were of O, CO, Cl or F, and 75% on pure metals. A full layer can jam, since a step's products need their whole size in it, which can give a false lack of growth. Growth can be very sensitive to those sizes: making one residue 7% smaller cut one cycle's a hundredfold, and giving fragments that differ only in H their own sizes, in place of one, moved some onsets by over 200 K, in several functionals alike. The model also assumes that H crowds only H, that bare metal atoms crowd only each other, that a co-reactant's own O, N, halogen, Si, B, Al or Zn species crowd only each other (but for O beside a halide or oxide precursor), and that all the rest crowd each other. In DFT's layers those groups do crowd each other. The assumption stands in for a real layer's defects and for reactions on top of it, so the groups' amounts can add up to more than a real face holds. One further run has a single group. Where a layer was calculated in two cells, and its lone fragment binds more strongly in the wider one than in the narrower, that gain is left out, as is any smaller repulsion."}, "checks_against_measurements": ["This model missed our pass mark against published processes (70% of each outcome right, and temperatures within 50 K, better than guessing their median and 75% in order). So did an earlier version, whose cases guided its changes. It ran at its own doses, on flat faces, and is fitted to no case, but wasn't built blind to any. Growth counted, self-limited or not, at any temperature that the paper tried, unless one foreign solid stayed favoured. The figures are rev-vdW-DF2's. Its new cases are too few for a pass. Of 6 processes that grew the metal, it grew it in 3, but all of those are just old cases with one more dose. In 6 that grew an oxide or a nitride, it grew no metal, but nothing else either. For 7 precursors, its temperatures of decomposition were a mean 219 K from the published ones (42% of the absolute temperature; +162 K with its sign), or 120 K (23%; +40 K) if their carbon can become graphite, against 85 K for guessing their median. Many of the published ones are only upper bounds, and one is disputed. On the old cases, which are no test of the changes, it grew the metal in 19 of the 24 that did (RPBE in 4, and rev-vdW-DF2 in 2 if every adsorbate crowds every other), and wrongly in 3 of the 11 that didn't. It was off by 78 K (16%; +58 K) in 18 lowest reported temperatures of growth, against 47 K for guessing, and by 267 K (50%; +255 K) in 8 of decomposition, or 126 K (24%; +37 K) with graphite, against 86 K. Temperatures outside 50 to 650 °C count as those ends, and without graphite 9 of the 15 precursors didn't decompose below 650 °C. Most of the processes that grew the metal burn the ligands of Ru, Rh or Ir, and none confirms the model's growth from a chloride, or of a silicide or an aluminide.", "The model also missed our pass mark on published processes for Co, Cu, Ni, Pt, W and four nitrides, with no silicide or aluminide among them. They were listed beforehand, but the model was then changed after runs on closely related cycles, and a few weren't calculated. In rev-vdW-DF2 it grew the metal in 13 of 15 that did (7 if every adsorbate crowds every other, and 4 in RPBE), though two of those were only a Cu precursor's own decomposition. The count stayed at 13 until more of nitrogen's steps were added, which made it 14, but that came after these results had been seen, so the gain is no test. It grew the metal in just 2 of 12 more that had been set aside as poorer tests. It grew a conducting nitride in 2 of 10 that did, and only from 450 °C. Of 28 that gave an oxide, another nitride or nothing, it wrongly grew the conductor in 11 (4 with that crowding), and nothing in 14. With O₂ or O₃ as the only co-reactant, all 12 processes of Co, Cu, Ni and W really gave oxides, but it gave the metal in 7. It was off by a mean 122 K (23% of the absolute temperature; +89 K with its sign) in 11 lowest reported temperatures of growth, most of all on the nitrides, against 79 K for guessing their median. In 11 temperatures of decomposition, many only bounds and none on Cu or Ni, it was off by 264 K (51%; +264 K), or 135 K (26%; +84 K) with graphite, against 66 K. Those figures count as 650 °C the 2 that didn't grow below that, and the 7 that didn't decompose (1 with graphite).", "Against the tabulated enthalpies of 26 whole reactions of 12 precursors (halides, carbonyls and RuO₄), for each molecule of precursor, the mean absolute error was 1.57 eV (47% of the mean size) in rev-vdW-DF2, 1.59 (47%) in r²SCAN+rVV10, 1.94 (57%) in optB88-vdW and 1.76 (52%) in RPBE. Every one was too far uphill in every method, so the methods' spread doesn't show this error. VASP repeated three of them in all but RPBE, and was a further 0.05 to 0.36 eV uphill (2% to 13% of the error). In rev-vdW-DF2, 93 differences between them of over 0.3 eV (5.1 on average) were 15% off, and 95% had the right sign. So rev-vdW-DF2 missed our pass mark (0.5 eV and 15%). For 3 that burn two precursors' ligands, the mean absolute error was 5.53 eV (8.9% of the mean size) in rev-vdW-DF2, 4.46 (7.1%) in r²SCAN+rVV10, 5.67 (9.1%) in optB88-vdW and 4.88 (7.8%) in RPBE. So rev-vdW-DF2 missed our pass mark (the same).", "Against 15 barriers of small molecules on Ru, Rh, Ir and NiAl, derived from measurements (three are those of functionals that match molecular beams, one of them RPBE), the mean absolute error was 0.41 eV (46% of the mean size) in rev-vdW-DF2, 0.50 (55%) in r²SCAN+rVV10, 0.35 (39%) in optB88-vdW and 0.16 (18%) in RPBE. On average rev-vdW-DF2 put the 7 from the gas 0.56 eV (77%) too low, the 5 splittings on the surface 0.29 eV (31%) too low and the 3 recombinations 0.28 eV (22%) too high. In rev-vdW-DF2, 29 differences between them of over 0.2 eV (0.87 on average) were 58% off, and 86% had the right sign. So rev-vdW-DF2 missed our pass mark (0.2 eV and 25%, with differences under 50% off and 85% right in sign). RPBE met it. Trends between faces are barely tested. No measured case had a halogen, a precursor or a large ligand, or was on Mo or a silicide.", "Against 9 binding energies of H, O and small molecules on Ru, Rh and Ir, derived from measurements, the mean absolute error was 0.33 eV (29% of the mean size) in rev-vdW-DF2, 0.49 (43%) in r²SCAN+rVV10, 0.33 (29%) in optB88-vdW and 0.29 (25%) in RPBE. In rev-vdW-DF2, all of them were too strong. RPBE's error is mostly that of NH₃ and two alkanes, which it binds too weakly or not at all. In rev-vdW-DF2, 7 differences between them of over 0.2 eV (0.61 on average) were 25% off, and 100% had the right sign. So rev-vdW-DF2 missed our pass mark (0.2 eV and 25%, with differences under 50% off and 85% right in sign). Trends between faces are barely tested. No measured case had a halogen, a precursor or a large ligand, or was on Mo or a compound."], "this_network": {"fragments": 55, "steps": {"with a saddle": 83, "with no saddle on their lowest proposed path": 3, "with an estimated top": 1}, "layers": 11}, "how_steps_are_given": "Each functional's list is the reaction energy and the barrier (electronic, in eV), and log10 of the rate constant per second at 200, 300 and 400 °C. All are for the bare face, and count from reactants that lie apart, so crowding changes them. A rate is the constant times each reactant's coverage, and a landing's is for one site at its dose's pressure. The bonds and the prefactor are rev-vdW-DF2's, and the prefactor goes with the electronic barrier at 300 °C. The lists of fastest steps rank only scissions, chosen transfers and desorption, and not additions or most other reverse steps, which may be faster.", "cycle": {"simulation": "rev-vdW-DF2's at 325 °C", "outcome": "self-limited growth", "its last cycle's balance for each Co atom, to two figures, without traces but with side reactions, which an endless supply of gas can make huge": "Co(CH2CHCH2)(CO)3(g) + 4 H2O(g) → Co(s) + 0.46 CH2CCH2(g) + 2.4 CO2(g) + 2.3 CO(g) + 5.6 H2(g)", "route": "One closed route along that cycle's net flows, for one unit of Co. Others run beside it, so its net reaction needn't be the balance.", "net": {"reaction": "Co(CH2CHCH2)(CO)3(g) + 6 H2O(g) → Co(s) + 3 CO2(g) + 3 CO(g) + 17/2 H2(g)", "electronic energy, and free energy at 200, 300 and 400 °C with each gas at 1 bar, in eV": {"rev-vdW-DF2": [5.16, -0.65, -1.51, -2.4], "r²SCAN+rVV10": [5.76, -0.04, -0.91, -1.79], "optB88-vdW": [4.78, -1.03, -1.89, -2.78], "RPBE": [4.59, -1.21, -2.08, -2.96]}, "agreement": "The functionals agree on the sign at 300 °C, where they differ by up to 1.17 eV, or 73% of its mean size.", "by_other_methods": {"about": "Enthalpy at 298 K, partly from measurement. The gases and the solid's free atoms are in each method, in Gaussians, with rev-vdW-DF2's vibrations. The atoms condense by their elements' measured enthalpies of sublimation (CRC Handbook, 2000), and a compound forms from its elements in rev-vdW-DF2. It has no spin–orbit coupling, whose lowering of a heavy atom would put deposition further downhill. No rate or simulation uses it. Against the tabulated enthalpies of 12 reductions of gaseous halides and oxides by H₂, the mean absolute error was 0.46 eV (20% of the mean size) in ωB97M-V, 0.55 (23%) in ωB97M(2) and 0.35 (15%) in CCSD(T). So ωB97M-V missed our pass mark (0.5 eV and 15%). On the 26 reactions by which the slabs' methods were checked, the mean absolute error was 0.72 eV (21% of the mean size) in ωB97M-V, 0.85 (25%) in ωB97M(2) and 0.32 (9.4%) in CCSD(T). On the 3 that burn ligands, the mean absolute error was 1.68 eV (2.7% of the mean size) in ωB97M-V, 1.68 (2.7%) in ωB97M(2) and 0.32 (2.1%) in CCSD(T) (on the 1 that gave a value). No scored case had Rh or Ir. The double hybrid ωB97M(2) can break down on Ni and Co complexes: it gives 4.0 eV for Ni(CO)4 → Ni + 4 CO, over twice CCSD(T)'s 1.9. No scored case had Co.", "enthalpy_at_25_°C_eV": {"ωB97M-V": 2.38, "ωB97M(2)": 5.9}}}, "doses": [{"dose": "Co(CH2CHCH2)(CO)3", "sum": "Co(CH2CHCH2)(CO)3(g) → Co(s) + 3 CO(g) + 5/2 H2(g) + 3 C*", "steps": [{"step": "Co(CH2CHCH2)(CO)3(g) → Co(CH2CHCH2)(CO)3*", "rev-vdW-DF2": [-2.64, 0.0, 3.8, 3.7, 3.7], "r²SCAN+rVV10": [-2.75, 0.0, 3.8, 3.7, 3.7], "optB88-vdW": [-2.46, 0.0, 3.8, 3.7, 3.7], "RPBE": [-0.22, 0.0, 0.7, 0.2, -0.1]}, {"step": "Co(CH2CHCH2)(CO)3* → Co(CH2CCH2)(CO)3* + H*, with no saddle by assumption", "note": "Many starts of Co(CH2CHCH2)(CO)3* fell apart as they relaxed on the learned potential PET-MAD, so the simulation lets it split and rejoin with no saddle, beside any path that has one. DFT didn't test that.", "reaction_energy_eV": {"rev-vdW-DF2": -0.31, "r²SCAN+rVV10": -0.22, "optB88-vdW": -0.15, "RPBE": 0.38}}, {"step": "Co(CH2CCH2)(CO)3* → Co(CH2CCH2)(CO)2* + CO*", "rev-vdW-DF2": [-0.13, 0.15, 11.8, 12.1, 12.2], "r²SCAN+rVV10": [0.06, 0.27, 10.5, 11.0, 11.3], "optB88-vdW": [-0.14, 0.14, 11.9, 12.1, 12.3], "RPBE": [-0.45, 0.03, 13.0, 13.0, 13.1], "bonds_at_the_saddle": "Co–O 2.70 Å", "log10_prefactor": 13.3}, {"step": "Co(CH2CCH2)(CO)2* → Co(CH2CCH2)(CO)* + CO*", "rev-vdW-DF2": [-0.26, 0.07, 12.2, 12.4, 12.5], "r²SCAN+rVV10": [-0.28, 0.06, 12.4, 12.5, 12.6], "optB88-vdW": [-0.28, 0.02, 12.8, 12.8, 12.9], "RPBE": [-0.43, 0.0, 13.0, 13.1, 13.1], "bonds_at_the_saddle": "Co–O 2.44 Å", "log10_prefactor": 13.0}, {"step": "Co(CH2CCH2)(CO)* → Co(CH2CCH2)* + CO*", "rev-vdW-DF2": [0.33, 0.49, 8.0, 9.0, 9.6], "r²SCAN+rVV10": [0.0, 0.41, 8.9, 9.7, 10.2], "optB88-vdW": [0.33, 0.44, 8.6, 9.4, 10.0], "RPBE": [0.21, 0.33, 9.7, 10.3, 10.8], "bonds_at_the_saddle": "Co–C 2.96 Å", "log10_prefactor": 13.3}, {"step": "Co(CH2CCH2)* → Co* + CH2CCH2*", "rev-vdW-DF2": [0.24, 0.43, 8.1, 9.0, 9.6], "r²SCAN+rVV10": [0.58, 0.69, 5.4, 6.7, 7.7], "optB88-vdW": [0.18, 0.37, 8.8, 9.5, 10.0], "RPBE": [0.12, 0.34, 9.2, 9.8, 10.3], "bonds_at_the_saddle": "Co–C 2.80 Å", "log10_prefactor": 12.8}, {"step": "CH2CCH2* → CH2CCH* + H*", "rev-vdW-DF2": [-0.73, 0.24, 10.8, 11.1, 11.4], "r²SCAN+rVV10": [-0.8, 0.19, 11.4, 11.7, 11.8], "optB88-vdW": [-0.64, 0.33, 9.9, 10.4, 10.8], "RPBE": [-0.64, 0.29, 10.3, 10.7, 11.0], "bonds_at_the_saddle": "C–H 1.21 Å", "log10_prefactor": 13.3}, {"step": "CH2CCH* → CH2C* + CH*", "rev-vdW-DF2": [0.31, 1.04, 2.3, 4.2, 5.5], "r²SCAN+rVV10": [0.77, 1.34, -1.0, 1.5, 3.2], "optB88-vdW": [0.26, 1.03, 2.4, 4.3, 5.6], "RPBE": [0.36, 1.09, 1.7, 3.7, 5.1], "bonds_at_the_saddle": "C–C 1.85 Å", "log10_prefactor": 13.3}, {"step": "CH2C* → CHC* + H*", "rev-vdW-DF2": [-0.21, 0.66, 7.3, 8.3, 8.9], "r²SCAN+rVV10": [-0.42, 0.54, 8.5, 9.3, 9.8], "optB88-vdW": [-0.1, 0.79, 5.9, 7.1, 8.0], "RPBE": [-0.03, 0.85, 5.3, 6.6, 7.5], "bonds_at_the_saddle": "C–H 1.37 Å", "log10_prefactor": 14.0}, {"step": "CHC* → CH* + C*", "rev-vdW-DF2": [0.49, 1.36, -1.0, 1.4, 3.2], "r²SCAN+rVV10": [1.23, 1.84, -6.2, -2.9, -0.5], "optB88-vdW": [0.47, 1.36, -1.1, 1.3, 3.1], "RPBE": [0.66, 1.48, -2.4, 0.3, 2.2], "bonds_at_the_saddle": "C–C 1.91 Å", "log10_prefactor": 13.3}, {"step": "CO* → CO(g)", "times": "3", "rev-vdW-DF2": [1.79, 1.79, -2.8, 0.4, 2.6], "r²SCAN+rVV10": [1.69, 1.69, -1.8, 1.2, 3.3], "optB88-vdW": [1.71, 1.71, -2.0, 1.0, 3.2], "RPBE": [1.22, 1.22, 3.2, 5.3, 6.8], "log10_prefactor": 16.1}, {"step": "CH* → C* + H*", "times": "2", "rev-vdW-DF2": [0.28, 1.03, 3.3, 5.1, 6.3], "r²SCAN+rVV10": [0.4, 1.22, 1.3, 3.4, 4.9], "optB88-vdW": [0.33, 1.09, 2.7, 4.5, 5.9], "RPBE": [0.44, 1.2, 1.6, 3.6, 5.1], "bonds_at_the_saddle": "C–H 1.66 Å", "log10_prefactor": 14.2}, {"step": "2 H* → H2*, with no saddle by assumption", "times": "5/2", "note": "Many starts of H2* fell apart as they relaxed on the learned potential PET-MAD, so the simulation lets it split and rejoin with no saddle, beside any path that has one. DFT didn't test that.", "reaction_energy_eV": {"rev-vdW-DF2": 0.81, "r²SCAN+rVV10": 0.94, "optB88-vdW": 0.78, "RPBE": 0.78}}, {"step": "H2* → H2(g)", "times": "5/2", "rev-vdW-DF2": [0.29, 0.29, 11.6, 12.0, 12.3], "r²SCAN+rVV10": [0.34, 0.34, 11.0, 11.6, 11.9], "optB88-vdW": [0.22, 0.22, 12.4, 12.7, 12.9], "RPBE": [0.02, 0.02, 13.0, 13.1, 13.1], "log10_prefactor": 14.6}, {"step": "Co* → Co(s)", "reaction_energy_eV": {"rev-vdW-DF2": -1.03, "r²SCAN+rVV10": -0.95, "optB88-vdW": -0.98, "RPBE": -0.94}}]}, {"dose": "H2O", "sum": "6 H2O(g) + 3 C* → 3 CO2(g) + 6 H2(g)", "steps": [{"step": "H2O(g) → H2O*", "times": "6", "rev-vdW-DF2": [-0.44, 0.0, 5.3, 5.2, 5.2], "r²SCAN+rVV10": [-0.55, 0.0, 5.3, 5.2, 5.2], "optB88-vdW": [-0.45, 0.0, 5.3, 5.2, 5.2], "RPBE": [-0.05, 0.0, 3.3, 3.5, 3.6]}, {"step": "CO2* → CO2(g)", "times": "3", "rev-vdW-DF2": [12.5, 12.6, 12.7], "r²SCAN+rVV10": [0.23, 0.23, 11.7, 12.0, 12.1], "optB88-vdW": [0.21, 0.21, 11.9, 12.1, 12.3], "RPBE": [-0.07, 0.0, 13.0, 13.1, 13.1], "log10_prefactor": 14.0}, {"step": "H2* → H2(g)", "times": "6", "values": "as above"}, {"step": "H2O* + O* → 2 OH*", "times": "6", "rev-vdW-DF2": [-0.37, 0.29, 10.0, 10.3, 10.6], "r²SCAN+rVV10": [-0.84, 0.11, 11.9, 11.9, 11.9], "optB88-vdW": [-0.37, 0.28, 10.1, 10.4, 10.6], "RPBE": [0.4, 8.8, 9.4, 9.7], "bonds_at_the_saddle": "O–H 1.42 Å, H–O 1.09 Å", "log10_prefactor": 12.9}, {"step": "OH* → H* + O*", "times": "12", "rev-vdW-DF2": [-0.31, 1.0, 4.2, 5.7, 6.8], "r²SCAN+rVV10": [-0.12, 1.14, 2.7, 4.5, 5.8], "optB88-vdW": [-0.29, 1.06, 3.6, 5.2, 6.4], "RPBE": [-0.24, 1.03, 3.9, 5.5, 6.6], "bonds_at_the_saddle": "O–H 1.31 Å", "log10_prefactor": 14.6}, {"step": "C* + O* → CO*", "times": "3", "rev-vdW-DF2": [-0.54, 1.74, -5.0, -1.8, 0.5], "r²SCAN+rVV10": [-0.79, 1.6, -3.5, -0.6, 1.5], "optB88-vdW": [-0.55, 1.76, -5.2, -1.9, 0.4], "RPBE": [-0.97, 1.66, -4.1, -1.0, 1.1], "bonds_at_the_saddle": "C–O 1.80 Å", "log10_prefactor": 13.5}, {"step": "CO* + O* → CO2*", "times": "3", "rev-vdW-DF2": [1.2, 1.43, -2.2, 0.5, 2.4], "r²SCAN+rVV10": [1.07, 1.16, 0.7, 2.8, 4.4], "optB88-vdW": [1.15, 1.41, -2.0, 0.6, 2.5], "RPBE": [0.49, 1.3, -0.8, 1.6, 3.3], "bonds_at_the_saddle": "O–C 1.59 Å", "log10_prefactor": 13.0}, {"step": "2 H* → H2*, with no saddle by assumption", "times": "6", "values": "as above"}]}]}, "competing_reactions": {"fastest_steps_of_each_reactant_and_ligand": {"Co(CH2CHCH2)(CO)3*": [{"step": "Co(CH2CHCH2)(CO)3* → Co(CH2CCH2)(CO)3* + H*, with no saddle by assumption", "values": "as above"}, {"step": "Co(CH2CHCH2)(CO)3* → Co(CO)3* + CH2CHCH2*", "rev-vdW-DF2": [-0.56, 0.27, 10.9, 11.4, 11.7], "r²SCAN+rVV10": [-0.93, 0.14, 12.3, 12.5, 12.6], "optB88-vdW": [-0.45, 0.27, 11.0, 11.4, 11.7], "RPBE": [-0.43, 0.2, 11.7, 12.0, 12.2], "bonds_at_the_saddle": "Co–C 2.49 Å", "log10_prefactor": 13.7}, {"step": "Co(CH2CHCH2)(CO)3* → Co(CH2CHCH2)(CO)2* + CO*", "rev-vdW-DF2": [-0.52, 10.9, 11.2, 11.4], "r²SCAN+rVV10": [-0.36, 0.26, 9.8, 10.3, 10.6], "optB88-vdW": [-0.48, 0.13, 11.1, 11.4, 11.6], "RPBE": [-0.55, 0.13, 11.1, 11.3, 11.5], "bonds_at_the_saddle": "Co–O 2.21 Å", "log10_prefactor": 12.5}, {"step": "Co(CH2CHCH2)(CO)3* → Co(CH2CHCH2)(CO)3(g)", "rev-vdW-DF2": [2.64, 2.64, -9.7, -4.7, -1.2], "r²SCAN+rVV10": [2.75, 2.75, -10.8, -5.7, -2.0], "optB88-vdW": [2.46, 2.46, -7.7, -3.1, 0.1], "RPBE": [0.22, 0.22, 13.0, 13.1, 13.1], "log10_prefactor": 18.5}], "H2O*": [{"step": "H2O* → H2O(g)", "rev-vdW-DF2": [0.44, 0.44, 10.8, 11.4, 11.8], "r²SCAN+rVV10": [0.55, 0.55, 9.6, 10.4, 11.0], "optB88-vdW": [0.45, 0.45, 10.7, 11.3, 11.7], "RPBE": [0.05, 0.05, 13.0, 13.1, 13.1], "log10_prefactor": 15.3}, {"step": "H2O* + O* → 2 OH*", "values": "as above"}, {"step": "H2O* → OH* + H*", "rev-vdW-DF2": [-0.68, 0.9, 4.8, 6.1, 7.0], "r²SCAN+rVV10": [-0.96, 0.87, 5.1, 6.3, 7.2], "optB88-vdW": [-0.66, 0.94, 4.3, 5.7, 6.7], "RPBE": [-0.4, 1.08, 2.8, 4.5, 5.6], "bonds_at_the_saddle": "O–H 1.33 Å", "log10_prefactor": 14.0}], "CH2CHCH2*": [{"step": "CH2CHCH2* → CH2CHCH* + H*", "rev-vdW-DF2": [0.0, 0.5, 9.0, 9.7, 10.2], "r²SCAN+rVV10": [0.09, 0.7, 6.8, 7.9, 8.7], "optB88-vdW": [0.04, 0.55, 8.4, 9.2, 9.8], "RPBE": [0.08, 0.61, 7.8, 8.7, 9.4], "bonds_at_the_saddle": "C–H 1.69 Å", "log10_prefactor": 14.1}], "CO*": [{"step": "CO* → CO(g)", "values": "as above"}, {"step": "CO* → C* + O*", "rev-vdW-DF2": [0.54, 2.28, -11.9, -7.7, -4.8], "r²SCAN+rVV10": [0.79, 2.39, -13.0, -8.7, -5.6], "optB88-vdW": [0.55, 2.31, -12.1, -7.9, -5.0], "RPBE": [0.97, 2.62, -15.5, -10.7, -7.3], "bonds_at_the_saddle": "C–O 1.80 Å", "log10_prefactor": 12.4}]}, "the_precursor_alone": {"about": "One dose and purge of the precursor on the clean face at 400 °C, in rev-vdW-DF2's simulation.", "gases_given_off_less_taken_up_per_nm2": {"CO(g)": 33, "H2(g)": 15, "Co(CH2CHCH2)(CO)3(g)": -11, "CH2CCH2(g)": 6.3, "C2H2(g)": 0.0054}, "left_on_each_nm2": {"C*": 14}, "one_of_its_routes": "Co(CH2CHCH2)(CO)3(g) → Co(s) + CH2CCH2(g) + 3 CO(g) + 1/2 H2(g)", "steps": [{"step": "Co(CH2CHCH2)(CO)3(g) → Co(CH2CHCH2)(CO)3*", "values": "as above"}, {"step": "Co(CH2CHCH2)(CO)3* → Co(CH2CCH2)(CO)3* + H*, with no saddle by assumption", "values": "as above"}, {"step": "Co(CH2CCH2)(CO)3* → Co(CH2CCH2)(CO)2* + CO*", "values": "as above"}, {"step": "Co(CH2CCH2)(CO)2* → Co(CH2CCH2)(CO)* + CO*", "values": "as above"}, {"step": "Co(CH2CCH2)(CO)* → Co(CH2CCH2)* + CO*", "values": "as above"}, {"step": "Co(CH2CCH2)* → Co* + CH2CCH2*", "values": "as above"}, {"step": "CH2CCH2* → CH2CCH2(g)", "rev-vdW-DF2": [1.8, 1.8, -1.7, 1.6, 3.9], "r²SCAN+rVV10": [1.82, 1.82, -1.9, 1.4, 3.8], "optB88-vdW": [1.66, 1.66, -0.2, 2.8, 4.9], "RPBE": [0.64, 0.64, 10.8, 11.9, 12.6], "log10_prefactor": 17.5}, {"step": "CO* → CO(g)", "times": "3", "values": "as above"}, {"step": "2 H* → H2*, with no saddle by assumption", "times": "1/2", "values": "as above"}, {"step": "H2* → H2(g)", "times": "1/2", "values": "as above"}, {"step": "Co* → Co(s)", "values": "as above"}]}, "by_thermodynamics": {"about": "Each reactant's most favourable overall reaction by itself or with the film, whatever its rate, among the calculated solids and this network's gases, by rev-vdW-DF2's free energy at 300 °C.", "Co(CH2CHCH2)(CO)3": {"reaction": "Co(CH2CHCH2)(CO)3(g) → Co(s) + 13/4 C(s) + 3/2 CO2(g) + 5/4 CH4(g)", "electronic energy, and free energy at 200, 300 and 400 °C with each gas at 1 bar, in eV": {"rev-vdW-DF2": [-2.87, -3.62, -3.77, -3.91], "r²SCAN+rVV10": [-3.17, -3.92, -4.06, -4.2], "optB88-vdW": [-2.8, -3.55, -3.69, -3.83], "RPBE": [-2.43, -3.18, -3.33, -3.47]}, "agreement": "The functionals agree on the sign at 300 °C, where they differ by up to 0.73 eV, or 20% of its mean size."}, "H2O": "none"}, "decomposition_in_the_gas": {"method": "Single points in Gaussian bases in our DFT code, on PBE0-D3(BJ) structures, for the single steps that a search with the learned potential OrbMol-v2 found likeliest. Saddles have transition-state theory's rates, and bonds that break without one a ceiling, from rejoining at every collision. The rates are for 10 Pa of the vapour in 100 Pa of N2, and are forward ones alone, so less is lost where the products rejoin. Surfaces, chains and routes of several steps aren't counted, and can be far faster. Against 5 measured rates of silanes' and aluminium alkyls' eliminations at high pressure, the rates were off by a mean factor of 18.1 in ωB97M-V, 19.8 in PBE0-D3(BJ) and 86.0 in r²SCAN-D4. As free-energy barriers, in ωB97M-V, 8 differences between them of over 0.2 eV (0.68 on average) were 29% off, and 100% had the right sign. So ωB97M-V missed our pass mark (tenfold, with differences under 50% off and 85% right in sign). No transition metal's rate was checked, nor the slowing at low pressure. These rates aren't in the simulation.", "Co(CH2CHCH2)(CO)3": {"fastest_at_400_°C": "Co(CH2CHCH2)(CO)3 → Co(CH2CHCH2)(CO)2 + CO", "log10 of a ceiling on the calculated channels' forward rate per second at 200, 300 and 400 °C": {"ωB97M-V": [5.6, 6.3, 6.6], "PBE0-D3(BJ)": [4.8, 5.8, 6.3], "r²SCAN-D4": [3.1, 4.9, 5.8], "ωB97M(2)": [0.8, 3.6, 5.1], "CCSD(T)": [4.6, 5.7, 6.3]}}, "H2O": {"fastest_at_400_°C": "H2O → OH + H", "log10 of a ceiling on the calculated channels' forward rate per second at 200, 300 and 400 °C": {"ωB97M-V": [-45.4, -36.0, -29.4], "PBE0-D3(BJ)": [-44.1, -35.0, -28.5], "r²SCAN-D4": [-44.1, -34.9, -28.5], "ωB97M(2)": [-45.7, -36.3, -29.6], "CCSD(T)": [-45.7, -36.3, -29.6]}}}}, "simulated_growth": {"about": "Simulated every 25 °C. Growth is the metal's atoms a nm² in the last cycle, and counts from 0.15. It's unlimited, as in chemical vapour deposition, if it's over 30 or if a dose of the precursor by itself still deposits over a quarter as much after 200 to 1,900 s of it, on the shared steps, which lack any traps or routes that this cycle's add. That deposit may then still be changing, by tenfold or more. What one reactant deposits otherwise is named at about that share, and etching is a net loss of the metal. Such rates assume an endless supply of gas. Self-limited growth needn't be saturated, since the cycle may clear the residues that stop a reactant by itself. A window is where growth is self-limited, the metal's share of the deposit is within 9 at.% of the film's, the precursor doesn't go on depositing with its residues, and no foreign solid is named. One is named only if it's favoured at the end of every dose (in unlimited growth, of the precursor's), among the elements and the incomplete set of compounds, nearly all binary, that were calculated. The face also has to hold over one atom a nm² of each of its foreign elements, even if only in whole ligands, so a solid may be favoured within a window too. Of several, the one that gains most for each of its atoms is named, though another may be more stable. All four functionals put every checked deposition from a halide, a carbonyl or RuO4 too far uphill, by about half of its enthalpy's mean size, so a lack of growth, or etching, may be false even where they agree.", "doubt": "With no Hubbard U, rev-vdW-DF2 forms CoO from its elements with a static energy of -1.58 eV, 32% less in size than r²SCAN+rVV10's -2.33, so it may miss an oxide. The precursor's carbon has no sink in the model's main runs, so any that stays shuts the face, and limits the growth by assumption. A lack of deposition by the precursor alone, or a window's upper end, is therefore no sign that it's stable. In the other limit, if its carbon can also become graphite with no barrier, which may be too easy, the precursor alone first goes on depositing at 100 °C in rev-vdW-DF2. Only bare C atoms and chains become graphite, so any other fragments can jam the face, and delay that by over 100 K. Growth counts as self-limited at 600 to 650 °C in RPBE, though it's unlimited at a lower temperature. Only thresholds tell the two apart, so it may still rise in step with the dose. Near or below the simulated amounts of C*, DFT's layers rebuild the face or react, so their saturation is unsure, and a real face may go on reacting. Whether rev-vdW-DF2 has a window rests on which adsorbates are assumed to crowd each other.", "rev-vdW-DF2": {"outcomes": {"50 to 175 °C": "no growth of Co, with solid C favoured", "200 to 225 °C": "self-limited growth, with solid C favoured", "250 to 650 °C": "self-limited growth"}, "°C": [100, 150, 200, 250, 300, 350, 400], "Co in a cycle": [0, 0.0057, 0.52, 5.7, 6.7, 11, 11], "Co from the precursor alone, with no sink for its carbon": [0, 0, 0, 0, 0, 0, 0], "Co from the precursor alone, if its residues can form solids, and its carbon graphite, with no barrier": [0.38, 13, 200, 3300, 31000, 150000, 150000], "still_changing_in_the_last_cycle": "50 °C", "C left in broken ligands by its first dose": [7.3, 14, 14, 14, 14, 14, 14], "at_175_°C_where_the_cycles_give_no_growth": {"left_on_each_nm2": {"C*": 14, "O*": 9.8}, "most_limiting_step": "CH* + O* → HCO*, in the dose and purge of H2O. Its barrier on the bare face is 1.47 eV. Made ten times faster both ways, it raises the growth a few cycles later from 0.065 to 0.29, the most of 24 tried that pile up no residue. Over the last 20 of 200 more cycles the mean growth is 0.28 with that haste, and 0.065 without."}}, "r²SCAN+rVV10": {"outcomes": {"50 to 175 °C": "no growth of Co, with solid C favoured", "200 °C": "unlimited growth, with solid C favoured", "225 to 650 °C": "unlimited growth, with solid C favoured; the precursor by itself deposits more if its residues can form Co3C (which is unstable to its elements at 300 °C, and so stands for an impure film)"}, "°C": [100, 150, 200, 250, 300, 350, 400], "Co in a cycle": [0, 0.041, 0.4, 4.8, 17, 23, 27], "Co from the precursor alone, with no sink for its carbon": [0, 0.021, 0.24, 2.0, 8.5, 14, 17], "the same if its residues can form solids": [0, 0.022, 0.29, 2.8, 12, 23, 30], "Co from the precursor alone, if its residues can form solids, and its carbon graphite, with no barrier": [0, 0.32, 8.5, 110, 1400, 13000, 80000], "earlier_cycles_that_did_grow_where_the_last_doesn't,_if_ten_or_more": {"50 °C": 11}, "C left in broken ligands by its first dose": [6.7, 10, 9.7, 9.7, 10, 10, 10], "at_175_°C_where_the_cycles_give_no_growth": {"left_on_each_nm2": {"O*": 7.0, "C2H2*": 3.2, "C*": 1.6, "CHC*": 0.94}, "most_limiting_step": "C2H2* → C2H2(g), in the dose and purge of Co(CH2CHCH2)(CO)3. Its barrier on the bare face is 3.12 eV. Made ten times faster both ways, it raises the growth a few cycles later from 0.14 to 0.37, the most of 20 tried that pile up no residue. Over the last 20 of 200 more cycles the mean growth is 0.38 with that haste, and 0.14 without."}}, "optB88-vdW": {"outcomes": {"50 to 175 °C": "no growth of Co, with solid C favoured", "200 to 250 °C": "self-limited growth, with solid C favoured", "275 to 650 °C": "self-limited growth"}, "°C": [100, 150, 200, 250, 300, 350, 400], "Co in a cycle": [0, 0, 0.45, 6.1, 6.0, 6.5, 6.9], "Co from the precursor alone, with no sink for its carbon": [0, 0, 0, 0, 0, 0, 0], "Co from the precursor alone, if its residues can form solids, and its carbon graphite, with no barrier": [0.075, 11, 78, 1800, 26000, 160000, 150000], "still_changing_in_the_last_cycle": "50 °C", "C left in broken ligands by its first dose": [8.7, 15, 14, 14, 14, 14, 14], "at_175_°C_where_the_cycles_give_no_growth": {"left_on_each_nm2": {"C*": 14, "O*": 9.5}, "most_limiting_step": "OH* → H* + O*, in the dose and purge of H2O. Its barrier on the bare face is 1.06 eV. Made ten times faster both ways, it raises the growth a few cycles later from 0.057 to 0.39, the most of 22 tried that pile up no residue. Over the last 20 of 200 more cycles the mean growth is 0.38 with that haste, and 0.057 without."}}, "RPBE": {"outcomes": {"50 to 300 °C": "no growth of Co, with solid C favoured", "325 to 375 °C": "self-limited growth, with solid C favoured", "400 to 500 °C": "self-limited growth", "525 °C": "no growth of Co, with solid C favoured", "550 to 575 °C": "unlimited growth, with solid C favoured", "600 to 650 °C": "self-limited growth, with solid C favoured"}, "°C": [100, 150, 200, 250, 300, 350, 400], "Co in a cycle": [0.0054, 0.0064, 0.014, 0.045, 0.1, 0.41, 1.2], "Co from the precursor alone, with no sink for its carbon": [0.0054, 0.0064, 0.0079, 0.011, 0.014, 0.019, 0.027], "Co from the precursor alone, if its residues can form solids, and its carbon graphite, with no barrier": [0.0078, 0.72, 5.1, 5.6, 4.4, 3.6, 3.1], "C left in broken ligands by its first dose": [3.1, 3.5, 3.3, 3.3, 3.3, 3.2, 3.1], "at_300_°C_where_the_cycles_give_no_growth": {"left_on_each_nm2": {"O*": 4.7, "C2*": 1.7, "C*": 1.4, "CHC*": 0.077}, "most_limiting_step": "H2O* + O* → 2 OH*, in the dose and purge of H2O. Its barrier on the bare face is 0.40 eV. Made ten times faster both ways, it raises the growth a few cycles later from 0.1 to 0.52, the most of 23 tried that pile up no residue. Over the last 20 of 200 more cycles the mean growth is 0.52 with that haste, and 0.1 without."}}, "rev-vdW-DF2, if every adsorbate crowds every other": {"50 to 450 °C": "no growth of Co, with solid C favoured", "475 to 500 °C": "no growth of Co, with solid C favoured; the precursor by itself deposits more if its residues can form Co3C (which is unstable to its elements at 300 °C, and so stands for an impure film)", "525 to 625 °C": "unlimited growth, with solid C favoured; the precursor by itself deposits more if its residues can form Co3C (which is unstable to its elements at 300 °C, and so stands for an impure film)", "650 °C": "self-limited growth"}}, "one_simulated_cycle": {"about": "Cycle 3 of rev-vdW-DF2's simulation at 325 °C, on each nm². Only the largest amounts are given.", "doses": [{"dose": "Co(CH2CHCH2)(CO)3", "gases_given_off_less_taken_up": {"CO(g)": 19, "H2(g)": 14, "Co(CH2CHCH2)(CO)3(g)": -8.8, "CO2(g)": 7.0, "CH2CCH2(g)": 4.0, "H2O(g)": 0.037, "C2H2(g)": 0.017}, "left_after_its_purge": {"C*": 14, "O*": 4.7}}, {"dose": "H2O", "gases_given_off_less_taken_up": {"H2O(g)": -35, "H2(g)": 35, "CO2(g)": 14, "CO(g)": 0.37}, "left_after_its_purge": {"O*": 12}}]}, "simulated_window_up_to_400_°C": {"rev-vdW-DF2": "250 to 400 °C", "r²SCAN+rVV10": "none", "optB88-vdW": "275 to 400 °C", "RPBE": "400 °C", "agreement": "The functionals disagree on whether there is one.", "rev-vdW-DF2, if every adsorbate crowds every other": "none", "what the precursor's own deposition leaves of each window if its carbon can also become graphite with no barrier": {"rev-vdW-DF2": "none", "optB88-vdW": "none", "RPBE": "none"}, "caveat": "Within rev-vdW-DF2's window, a long dose of the precursor by itself favours solid C. It might go on decomposing on that solid, which the model can't show, so a real window may end far lower.", "solids_within_a_cycle": "At 325 °C rev-vdW-DF2 favours solid C after Co(CH2CHCH2)(CO)3, by 1.07 eV an atom; and Co3O4 after H2O, by 0.27 eV an atom. The model keeps such atoms on top, for another dose to remove, so a real film may be less pure, or that solid.", "self-limited growth, without the window's other conditions": {"rev-vdW-DF2": "200 to 400 °C", "r²SCAN+rVV10": "none", "optB88-vdW": "200 to 400 °C", "RPBE": "325 to 400 °C"}}}